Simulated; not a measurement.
{"formula": "Ca3Al2Si3O12", "space_group": "Ia-3d", "property": "the electronic and static permittivities, Born charges and optical vibrations at Γ", "method": {"name": "the dielectric response, starting from the crystal as relaxed in PBEsol", "program": "our DFT code", "run_in": "PBEsol", "as_run": ["Our DFT code calculated the response to a field and the vibrations at Γ by perturbation theory in PBEsol, for the relaxed crystal."], "by_quantity": ["birefringence: PBEsol, of the electrons alone, at long wavelengths; in size", "refractive index: PBEsol, of the electrons alone, at long wavelengths"], "in_general": "Perturbation theory gives the electronic permittivity and, except in most magnets, the Born charges. Where it can't take the ground state's functional, another stands in. Harmonic vibrations give the ions' part. Against measurements, r²SCAN's electronic permittivity was typically 5% off (HSE06's 2%), at worst 31% high or 66% low, and the top frequency 3%. Across 120 crystals, r²SCAN's static permittivity was typically 4% off below 20, and 21% above. Our DFT code gives the electrons' response and force constants. A repeat uses VASP. Our own scripts take slopes where runs give only forces or Berry phases, impose symmetry and sum rules, find the modes, and apply Gonze and Lee's formulas."}, "notes": ["Our DFT code calculated the response to a field and the vibrations at Γ by perturbation theory in PBEsol, for the relaxed crystal."], "values": {"electronic_permittivity": 3.28, "static_permittivity": 9.2, "refractive_index": 1.811, "birefringence": 0, "lowest_optical_vibration_at_Γ_in_cm⁻¹": 147, "highest_vibration_at_Γ_without_the_longitudinal_shift_in_cm⁻¹": 984, "highest_vibration_at_Γ_with_the_longitudinal_shift_in_cm⁻¹": 984}, "structure": {"cell": {"a": 11.839}, "sites": [["Ca", "24c", 0.125, 0, 0.25], ["Al", "16a", 0, 0, 0], ["Si", "24d", 0.375, 0, 0.25], ["O", "96h", 0.0377, 0.0458, 0.6511]], "relaxed_in": "PBEsol", "starting_structure": "a measured one from the Crystallography Open Database"}, "notes_on_the_results": {"notes": ["Electronic permittivity ε∞, with the ions held: 3.28. Well below the gap and above the vibrations, the mean gives a refractive index of 1.811.", "Born charges in e, as means over directions: Ca +2.41 (principal values +2.10, +2.45 and +2.69), Al +3.19, Si +3.15, O −1.92 (principal values −2.49, −1.69 and −1.59).", "Static permittivity, with the ions free and the cell held: 9.18. Of the 5.90 that the ions add to the mean, 1.73 comes from the vibration at 428 cm⁻¹ (kinetic energy 48% Al, 34% O and 15% Ca), 1.33 from that at 377 cm⁻¹ (53% O and 38% Al) and 0.50 from that at 175 cm⁻¹ (43% O, 24% Ca, 18% Si and 15% Al). The lowest vibration that adds 0.1 or more is at 147 cm⁻¹ (73% Ca, 16% O and 10% Al), and adds 0.25. The polar vibrations' mean frequency, weighted by what each adds and taken over inverse squares, is 298 cm⁻¹.", "Optical vibrations at Γ, without the longitudinal shift, run from 147 to 984 cm⁻¹, and number 237. The lowest one's kinetic energy is 73% Ca, 16% O and 10% Al, and the highest one's 60% O and 39% Si. With the field that a long polar wave brings, the polar vibrations reach 977 cm⁻¹ at most, so the highest frequency is still the 984 of one that isn't polar."]}, "run_times": {"this_calculation": ["Our DFT code, PBEsol DFPT Γ-point phonons, permittivity and Born charges with their ground state (80 atoms, 3×3×3 k-mesh, 3×3×3 k-mesh for the density and further k-points of its own for the field's response): 2.8 min on 16 vCPUs (AMD EPYC)."]}}